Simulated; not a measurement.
{"material": "amorphous SiO₂/largely crystalline HfO₂ with an oxide layer of 50% Dy and 50% Li", "family": "dipole layers between amorphous silica and largely crystalline hafnia", "design": {"dopant": "Li", "codopant": "Dy", "share": 50}, "added_cations_1e14_per_cm2": {"Dy": 3.63, "Li": 3.63}, "method": "Learned potentials made this structure. NEP89 quenched the two films, and PET-MAD relaxed them, and then, with every mass set to 25 u, melted the middle of the stack at 5000 K, held it at 3200 K for 4.5 ps, cooled it to 1400 K in 9 ps and then to 100 K, and relaxed it. r²SCAN in our DFT code at 500 eV (PAW, Γ point, dipole correction) then relaxed it for up to 12 steps, towards 0.12 eV/Å. Atoms tagged 0 stayed where the potentials put them, and those tagged 2 moved as one body. The undoped stacks' and crystalline oxides' values were calculated beforehand in our DFT code, with the same PAW files. A threshold shift is the vacuum step of a blank, which is the same stack with a layer of HfO₂, less this stack's. The learned potential is poor for open 4f shells, so it melted Y in place of Dy, and only the DFT relaxation tells the two apart. There Dy is trivalent, with its 4f electrons held in the core, so their levels are left out of the gap.", "check_against_measurements": "This method missed its check: for six elements, differences between mean shifts were 0.32 V off, where 0.25 was allowed and predicting no change gives 0.44. That supports a large change's direction, and not its size. The other quantities are unchecked. Measured with Dy alone, in other stacks: about −0.25 V from a 1 nm cap, of which an unknown share reached the interface (Van Elshocht et al., Journal of Vacuum Science and Technology B 27, 209, 2009). No measured shift was compared for Li.", "limits": "There is no silicon channel, gate metal or fixed charge, and the layer was put at the interface by hand. The potentials have no explicit long-range electrostatics. PET-MAD's energies favour large dipoles more than r²SCAN's do, so it probably exaggerates differences between layers. The slab's free faces can set its gap. The melt's height is fixed by an assumed volume for each oxide, which the added thickness mostly repeats.", "note": "This is one small glass. Its step scatters from glass to glass by 0.6 to 1.2 V, depending on the layer, so only the mean of many is a prediction. A state's shares are as our DFT code divides it among the atoms, and another division would give other shares.", "caution": "Some of these results are doubtful; see the notes after them.", "zero_of_the_shifts": "The blank only adds HfO₂ to HfO₂, which should shift nothing, yet its vacuum step lies 0.26 ± 0.05 V from that of the stack with no layer, for an unknown cause. So the zero of these shifts is unsure by about that much, and those from the blank were mostly more negative than the measured ones.", "threshold_shift_of_all_cells_V": {"mean": -0.614, "standard_error": 0.071, "cells": 128, "mean_from_the_stack_with_no_layer": -0.349}, "r2SCAN": {"vacuum_step_hafnia_less_silica_eV": -1.624, "slab_gap_eV": 3.404, "highest_filled_state_shares": {"O": 0.93, "Si": 0.05, "Hf": 0.0, "Li": 0.02, "Dy": 0.0}, "lowest_empty_state_shares": {"O": 0.4, "Si": 0.0, "Hf": 0.6, "Li": 0.0, "Dy": 0.0}, "threshold_shift_V": 0.258, "largest_force_left_eV_per_angstrom": 0.049, "dopants": {"Dy": {"effective_coordination_number": 5.61, "oxygen_bond_angstrom": 2.269, "share_of_its_oxygens_on_Si": 0.29, "share_of_its_oxygens_on_Hf": 0.86}, "Li": {"effective_coordination_number": 2.15, "oxygen_bond_angstrom": 1.877, "share_of_its_oxygens_on_Si": 0.78, "share_of_its_oxygens_on_Hf": 0.33}}, "Si_O_Si_bridges": 42, "oxygens_on_one_Si": 12, "O_O_bonds": 0}, "structure_from_the_learned_potentials": {"cell_angstrom": [10.5, 10.5, 28.0], "elements": "O O O O O Si Si O Si Si Si Si O O O O O O Si O O O Si O Si Si O Si Si O O O O O O Si O O O O Si O O O O Si Si Si O O O Si Si Si O O O O O O O Si O O O Si O O Si Si O O Hf O O O Hf Hf O O O O Hf O O Hf O O Hf O Hf O O O Hf O O O O O Hf Hf O O O O O O O Hf O O O O O O O Hf Hf Hf Hf O O O O O Hf O O Hf Hf O O Hf Hf O O Hf Hf O Hf Hf O O Li O O Li O O Dy O O Dy Dy Dy Li O Li O", "tags": "0001110111010010110000111011001110100011000101001010110000100111100011111221121121211121112222111222211222222112111211222111222222121121121112211111111111111111", "positions_angstrom": [[0.65, 7.372, 8.462], [7.923, 1.244, 8.691], [8.606, 9.774, 5.678], [3.197, 4.161, 15.538], [3.153, 9.199, 9.478], [7.862, 6.728, 9.87], [7.054, 9.508, 6.12], [6.666, 7.286, 10.835], [7.986, 2.838, 9.034], [5.432, 6.55, 11.591], [3.577, 5.791, 7.053], [2.918, 0.173, 12.744], [9.646, 9.429, 7.985], [1.666, 3.479, 5.126], [8.979, 7.878, 9.994], [0.365, 2.667, 7.224], [8.306, 3.701, 12.672], [4.363, 6.548, 10.35], [6.63, 6.561, 6.856], [2.725, 1.775, 6.747], [2.504, 6.864, 6.454], [7.392, 6.573, 8.3], [1.035, 5.524, 12.183], [0.136, 4.2, 11.768], [5.591, 3.669, 10.897], [6.426, 0.661, 8.428], [5.679, 0.517, 9.858], [9.103, 4.104, 11.324], [10.016, 9.482, 6.417], [9.395, 3.806, 5.353], [9.112, 2.972, 10.162], [8.478, 5.414, 10.564], [7.058, 0.076, 12.137], [0.58, 0.2, 6.234], [5.722, 2.378, 11.81], [1.262, 1.297, 7.237], [8.175, 3.65, 7.666], [7.003, 2.709, 5.427], [6.616, 3.499, 9.656], [2.139, 5.433, 11.004], [0.353, 3.848, 6.077], [1.536, 0.612, 8.666], [5.041, 6.431, 7.144], [4.473, 0.28, 12.285], [3.737, 4.37, 6.307], [4.257, 8.32, 14.068], [5.783, 1.675, 5.736], [3.136, 2.977, 5.742], [10.306, 1.347, 19.322], [4.432, 2.27, 5.009], [2.262, 1.265, 13.728], [7.929, 3.869, 6.079], [3.334, 5.312, 10.011], [1.963, 10.105, 9.903], [6.676, 9.743, 7.693], [6.801, 7.912, 5.951], [5.627, 1.62, 7.37], [6.175, 0.134, 5.294], [4.872, 7.22, 12.932], [0.434, 5.36, 6.694], [0.163, 8.031, 6.001], [10.228, 8.495, 9.166], [0.548, 9.302, 10.253], [4.123, 3.907, 10.245], [2.996, 9.172, 13.456], [0.928, 6.899, 6.907], [2.892, 5.455, 8.484], [7.207, 5.324, 5.969], [5.781, 0.758, 11.503], [8.512, 7.158, 15.002], [7.118, 6.342, 15.388], [0.312, 6.87, 12.322], [8.582, 2.91, 14.466], [1.546, 0.128, 20.978], [10.29, 8.233, 22.988], [6.604, 6.584, 19.315], [3.345, 7.537, 17.26], [3.293, 1.544, 21.462], [8.474, 6.607, 17.712], [10.12, 9.384, 18.669], [6.794, 0.174, 22.933], [8.932, 1.051, 14.329], [10.291, 6.793, 21.465], [10.428, 3.276, 15.295], [5.25, 1.242, 17.245], [8.566, 5.093, 18.934], [5.042, 7.907, 21.175], [3.644, 7.341, 15.247], [6.767, 7.604, 17.428], [1.934, 8.908, 17.625], [5.042, 9.38, 22.563], [8.553, 5.379, 20.979], [3.292, 0.175, 22.935], [8.539, 7.905, 21.177], [1.41, 0.001, 18.734], [3.297, 0.849, 19.144], [1.279, 1.216, 17.154], [6.788, 8.233, 22.991], [5.042, 2.658, 21.171], [6.794, 5.423, 22.934], [5.043, 4.13, 22.562], [1.569, 5.121, 18.899], [5.501, 9.153, 14.643], [10.295, 5.424, 22.938], [3.293, 5.425, 22.936], [3.293, 8.235, 22.989], [8.554, 0.127, 20.979], [1.545, 5.377, 20.979], [10.295, 0.173, 22.936], [10.234, 2.627, 17.618], [6.811, 3.982, 19.105], [8.543, 2.656, 21.176], [3.283, 6.551, 19.198], [8.59, 3.823, 17.29], [1.366, 3.806, 17.29], [1.542, 7.906, 21.178], [1.743, 4.896, 13.52], [1.287, 4.871, 15.451], [3.291, 6.795, 21.464], [6.79, 6.794, 21.465], [1.543, 9.38, 22.564], [5.195, 3.827, 17.226], [8.552, 1.292, 17.288], [10.295, 3.97, 19.181], [5.047, 0.131, 20.978], [10.294, 2.983, 22.986], [8.543, 9.379, 22.564], [6.791, 2.984, 22.988], [1.545, 2.656, 21.174], [1.545, 4.129, 22.563], [8.555, 0.071, 18.881], [3.295, 2.984, 22.988], [4.783, 8.813, 17.798], [6.842, 2.632, 17.492], [6.792, 1.546, 21.463], [10.47, 6.51, 19.304], [7.07, 9.305, 18.539], [8.546, 4.129, 22.563], [5.196, 0.007, 18.77], [6.81, 1.299, 19.326], [5.043, 5.087, 18.896], [10.294, 1.542, 21.462], [5.044, 5.38, 20.977], [3.302, 3.949, 19.018], [4.572, 8.273, 9.367], [8.323, 8.475, 16.085], [6.826, 3.127, 15.384], [0.682, 1.196, 14.768], [2.115, 0.385, 11.334], [5.797, 4.982, 11.889], [10.362, 7.665, 17.353], [8.429, 7.93, 13.586], [5.119, 6.301, 17.194], [7.488, 9.846, 14.09], [3.303, 2.593, 17.21], [5.307, 4.965, 15.344], [1.898, 2.923, 12.871], [1.64, 6.256, 17.057], [9.585, 8.045, 12.067], [9.948, 6.415, 15.372]]}, "structure_after_r2SCAN": {"cell_angstrom": [10.5, 10.5, 28.0], "elements": "O O O O O Si Si O Si Si Si Si O O O O O O Si O O O Si O Si Si O Si Si O O O O O O Si O O O O Si O O O O Si Si Si O O O Si Si Si O O O O O O O Si O O O Si O O Si Si O O Hf O O O Hf Hf O O O O Hf O O Hf O O Hf O Hf O O O Hf O O O O O Hf Hf O O O O O O O Hf O O O O O O O Hf Hf Hf Hf O O O O O Hf O O Hf Hf O O Hf Hf O O Hf Hf O Hf Hf O O Li O O Li O O Dy O O Dy Dy Dy Li O Li O", "tags": "0001110111010010110000111011001110100011000101001010110000100111100011111221121121211121112222111222211222222112111211222111222222121121121112211111111111111111", "positions_angstrom": [[0.65, 7.372, 8.462], [7.923, 1.244, 8.691], [8.606, 9.774, 5.678], [3.372, 4.222, 15.275], [3.184, 9.181, 9.43], [7.973, 6.733, 9.822], [7.054, 9.508, 6.12], [6.88, 7.255, 10.898], [7.989, 2.834, 9.025], [5.572, 6.549, 11.482], [3.577, 5.791, 7.053], [3.059, 0.188, 12.699], [9.646, 9.429, 7.985], [1.666, 3.479, 5.126], [9.041, 7.915, 9.974], [0.365, 2.667, 7.224], [8.809, 3.883, 12.566], [4.684, 6.489, 10.099], [6.63, 6.561, 6.856], [2.725, 1.775, 6.747], [2.504, 6.864, 6.454], [7.392, 6.573, 8.3], [1.167, 5.549, 11.967], [0.497, 4.301, 11.11], [5.618, 3.674, 10.895], [6.426, 0.661, 8.428], [5.638, 0.548, 9.824], [9.396, 4.157, 11.087], [10.016, 9.482, 6.417], [9.395, 3.806, 5.353], [9.154, 2.897, 10.109], [8.628, 5.372, 10.328], [7.194, 0.089, 11.96], [0.58, 0.2, 6.234], [5.788, 2.376, 11.797], [1.262, 1.297, 7.237], [8.175, 3.65, 7.666], [7.003, 2.709, 5.427], [6.618, 3.507, 9.642], [2.485, 5.895, 11.096], [0.353, 3.848, 6.077], [1.536, 0.612, 8.666], [5.041, 6.431, 7.144], [4.616, 0.225, 12.264], [3.737, 4.37, 6.307], [4.373, 8.32, 13.919], [5.783, 1.675, 5.736], [3.136, 2.977, 5.742], [10.499, 1.388, 19.043], [4.432, 2.27, 5.009], [2.485, 1.326, 13.674], [7.929, 3.869, 6.079], [3.464, 5.392, 9.979], [2.023, 10.113, 9.882], [6.676, 9.743, 7.693], [6.801, 7.912, 5.951], [5.627, 1.62, 7.37], [6.175, 0.134, 5.294], [4.91, 7.289, 12.721], [0.434, 5.36, 6.694], [0.163, 8.031, 6.001], [10.277, 8.53, 9.157], [0.609, 9.316, 10.259], [4.109, 3.926, 10.317], [3.078, 9.196, 13.412], [0.928, 6.899, 6.907], [2.892, 5.455, 8.484], [7.207, 5.324, 5.969], [5.87, 0.763, 11.441], [8.703, 7.199, 14.747], [7.296, 6.414, 15.137], [0.232, 6.738, 12.228], [8.792, 2.975, 14.308], [1.737, 0.156, 20.691], [10.482, 8.261, 22.701], [6.787, 6.626, 19.04], [3.525, 7.556, 17.035], [3.485, 1.573, 21.175], [8.654, 6.652, 17.459], [10.303, 9.44, 18.373], [6.986, 0.203, 22.646], [8.988, 1.119, 14.113], [10.483, 6.821, 21.178], [10.647, 3.224, 15.14], [5.452, 1.27, 16.947], [8.75, 5.128, 18.649], [5.233, 7.936, 20.888], [3.773, 7.276, 15.033], [6.95, 7.649, 17.14], [2.126, 8.937, 17.378], [5.234, 9.409, 22.276], [8.745, 5.407, 20.692], [3.484, 0.203, 22.648], [8.731, 7.933, 20.89], [1.595, 0.039, 18.444], [3.484, 0.907, 18.851], [1.453, 1.232, 16.853], [6.98, 8.262, 22.704], [5.234, 2.687, 20.884], [6.985, 5.452, 22.647], [5.234, 4.158, 22.275], [1.754, 5.15, 18.628], [5.638, 9.102, 14.521], [10.487, 5.452, 22.651], [3.484, 5.454, 22.649], [3.485, 8.263, 22.702], [8.745, 0.156, 20.692], [1.736, 5.406, 20.692], [10.486, 0.201, 22.649], [10.418, 2.668, 17.349], [7.003, 4.017, 18.82], [8.734, 2.684, 20.889], [3.474, 6.58, 18.935], [8.778, 3.872, 16.983], [1.573, 3.825, 17.051], [1.733, 7.934, 20.891], [1.718, 4.722, 13.269], [1.456, 4.882, 15.224], [3.482, 6.824, 21.177], [6.982, 6.823, 21.178], [1.734, 9.408, 22.277], [5.365, 3.86, 16.96], [8.733, 1.345, 17.01], [10.476, 4.01, 18.907], [5.239, 0.16, 20.691], [10.486, 3.012, 22.699], [8.734, 9.407, 22.277], [6.982, 3.013, 22.7], [1.737, 2.684, 20.887], [1.736, 4.158, 22.276], [8.739, 0.116, 18.593], [3.486, 3.012, 22.701], [4.953, 8.842, 17.553], [7.014, 2.68, 17.206], [6.983, 1.574, 21.176], [10.656, 6.551, 19.029], [7.25, 9.37, 18.222], [8.737, 4.158, 22.276], [5.388, 0.049, 18.479], [6.994, 1.345, 19.045], [5.238, 5.123, 18.616], [10.485, 1.571, 21.175], [5.235, 5.409, 20.69], [3.497, 3.988, 18.738], [4.58, 8.248, 9.134], [8.541, 8.509, 15.851], [6.978, 3.222, 15.121], [1.022, 1.286, 14.821], [2.242, 0.408, 11.298], [5.863, 4.98, 11.896], [10.542, 7.703, 17.085], [8.591, 8.03, 13.371], [5.31, 6.333, 16.925], [7.614, 9.885, 13.916], [3.503, 2.633, 16.928], [5.487, 5.006, 15.074], [2.064, 2.874, 12.663], [1.81, 6.284, 16.812], [9.768, 8.143, 11.913], [10.12, 6.434, 15.13]]}, "notes_on_the_results": {"known_limit": "Where our DFT code holds a lanthanide's 4f shell in the core, it uses pslibrary's PAW files with an added f projector. That projector was set by agreement with VASP, so a repeat in VASP isn't wholly independent. "}, "run_times": ["melt and quench of 2 cells with the learned potential PET-MAD, 64 runs (160 atoms): 2,082 to 7,195 s each on 4 vCPUs (AMD EPYC, Intel Xeon).", "r²SCAN relaxation in our DFT code, 128 runs (160 atoms): 103 to 866 s each on 16 vCPUs (AMD EPYC, Intel Xeon).", "HSE06 single point in our DFT code, 4 runs (160 atoms): 633 to 886 s each on 16 vCPUs (AMD EPYC, Intel Xeon)."]}